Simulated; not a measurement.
{"formula": "SrSc2MgAu4", "space_group": "R-3m", "property": "orbital make-up of the electronic states", "method": {"name": "r²SCAN, with Löwdin's projections of the states", "program": "our DFT code", "known_error": "In our tests on 61 crystals, our DFT code and VASP agreed within 0.05 eV on a centre and 1 point on a share nine times in ten, but another choice of orbitals often changes a share by 10 to 60% of itself, and typically moves a centre by 0.1 eV, or by 0.3 for an early metal's d and 0.7 for a metal's p."}, "notes": ["Our DFT code projects the states on free atoms' orbitals, made orthogonal by Löwdin's method, and our own script averages over energy, so counts and shares are approximate.", "A shell's centre is the mean energy of the middle 80% of its filled states, over all its element's atoms, and its marks are the means around their 10% and 90% points. Its count includes its share of the bonds, so a formally empty shell has one too.", "Energies are from the Fermi level, and states are counted down to −12 eV, or −17 for Sc 3d. A shell may have gaps between its marks, so its centre is a mean and needn't be a level. Weight in a distant band can pull a mark far out, and the centre too.", "Densities of states are of both spins, and are converged to about 5%, except beside narrow peaks and in dips. Those at the Fermi level are averaged over about 0.1 eV, so beside a steep edge they take in its tail.", "The rest of the states lies in shells that aren't named, such as most elements' outer s, or in no orbital, as between the atoms. Most metals' empty p shells aren't projected on, so their neighbours' counts and shares take in part of that weight.", "The empty d shell of Sr is projected on for the shares, and not for the counts.", "The d shells of Sr and Sc are wide enough to take in part of the neighbours' states, so their weight in the filled states and at the Fermi level can be too high.", "These states are calculated without spin–orbit coupling, which would split Au 5d."], "structure": {"cell": {"a": 4.693, "c": 27.539}, "sites": [["Sr", "3a", 0, 0, 0], ["Sc", "6c", 0, 0, 0.2348], ["Mg", "3b", 0, 0, 0.5], ["Au", "6c", 0, 0, 0.1305], ["Au", "6c", 0, 0, 0.4017]], "relaxed_in": "r²SCAN", "starting_structure": "a calculated one from the Alexandria database"}, "values": {"filled_shells": {"Sc 3d": {"electrons_per_atom": 2.0, "centre_eV": -2.25, "lower_mark_eV": -5.8, "upper_mark_eV": -0.2}, "Au 5d": {"electrons_per_atom": 9.7, "centre_eV": -5.01, "lower_mark_eV": -5.9, "upper_mark_eV": -4.0}}, "states_at_the_fermi_level_per_eV_per_atom": 0.6, "mean_states_per_eV_per_atom_in_ranges_from_the_fermi_level": {"−1.5 to 0 eV": 0.43, "−0.3 to 0 eV": 0.73, "0 to 0.3 eV": 0.47, "0 to 1.5 eV": 0.68}, "shares_at_the_fermi_level_percent": {"Sc 3d": 45, "Sr 4d": 14, "Au 5d": 5, "the rest": 36}, "states_at_the_fermi_level_per_eV_per_atom_of_its_element": {"Sr 4d": 0.67, "Sc 3d": 1.08, "Au 5d": 0.064}}, "ground_state": {"method": "r²SCAN", "program": "our DFT code", "energy_above_hull_meV_per_atom": 70, "magnetic_order": "none"}, "notes_on_the_results": {"notes": ["Within 1.5 eV of the Fermi level the density of states, per eV and atom and averaged over about 0.1 eV, is highest (1.00) at +1.35 eV. Within 1.5 eV of the Fermi level it is lowest (0.23) at −1.35 eV."]}, "run_times": {"this_property": ["Our DFT code, r²SCAN single point with density of states, 2 runs (8 atoms, 9×9×9 k-mesh, 16×16×16 k-mesh for the density of states): 20 to 48 s each on 16 vCPUs.", "Of these, the runs added for the analysis of the shells (methods run: r²SCAN) used 13 vCPU-minutes.", "Of these, the runs added for the analysis of the Fermi level (methods run: r²SCAN) used 5.3 vCPU-minutes.", "A calculation may also rest on runs that weren't added for it."]}}